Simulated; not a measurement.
{"formula": "CaNi9Sn2", "space_group": "P4/mbm", "property": "relaxed structure and formation energy", "method": {"name": "r²SCAN", "program": "dft", "known_error": "On magnetic metals in our tests, it missed measured formation enthalpies by 0.08 eV per atom and volumes by 2% on average. Its competing phases and elements may have used any of our builds. Put on one zero, their energies agreed within 0.13 meV per atom in nine of ten, but about one magnetic run in fifty ended in another state."}, "notes": ["A learned potential took the relaxation's first steps, and DFT finished it. No distortion of lower symmetry was looked for, except any that an order of spins or orbitals brings, so the crystal may be unstable against one.", "The values with spin–orbit coupling rest on a further run, with no atom moved and the spins started along c. All the others leave it out.", "The hull is built from a list of measured and predicted phases of these elements, in the same method. Most of those were relaxed by a learned potential and then loosely by DFT, which in a few left the potential's cell as it was.", "In our tests the cohesive energies of 22 transition metals missed by 0.4 eV per atom on average, and a compound carries its elements' errors in proportion.", "The states at the Fermi level are averaged over about 0.1 eV.", "A label such as Ni1 counts that element's sites, in the structure's order.", "The formation energy is relative to fcc Ca, ferromagnetic fcc Ni and grey Sn.", "Our list of phases has no other structure of this formula, so none was compared.", "r²SCAN puts grey tin, the reference for Sn, about 0.1 eV per atom too far below white tin, the metal (against the real difference in Mehl et al., arXiv:2010.07168). So a metal's formation energy can be about 0.1 eV too high for each Sn atom, as our fit to measured intermetallics also finds, with a wide scatter. That changes its energy above the hull only where elemental Sn is a competing phase.", "r²SCAN can give a metal moments that are too large, or that the real one lacks, and can choose the wrong order."], "values": {"formation_energy_eV_per_atom": -0.132, "energy_above_hull_meV_per_atom": 53, "cohesive_energy_eV_per_atom": 4.34, "band_gap_eV": 0.0, "states_at_fermi_level_per_eV_per_atom": 0.68, "unenhanced_sommerfeld_coefficient_mJ_per_K2_per_mol_of_atoms": 1.6, "density_g_per_cm3": 8.28, "volume_Å3_per_atom": 13.47, "magnetic_order": "antiferromagnetic", "kind_of_order_is_decided_in_this_method": true, "net_moment_μB_per_formula_unit": 0.0, "formation_energy_with_spin_orbit_eV_per_atom": -0.13, "band_gap_with_spin_orbit_eV": 0.0, "states_at_fermi_level_with_spin_orbit_per_eV_per_atom": 0.69, "dimensions_of_bonding": 3, "is_polar": false, "nearest_neighbours_Å": {"Ni–Ni": 2.33, "Ni–Sn": 2.59, "Ca–Ni": 3.03}, "neighbours": {"Ca": "16 Ni (8 at 3.03 and 8 at 3.24 Å) and 4 Sn at 3.19 Å", "Ni1": "8 Ni (4 at 2.33 and 4 at 2.43 Å) and 4 Sn at 2.87 Å [icosahedron]", "Ni2": "8 Ni at 2.43 to 2.58 Å, 2 Sn at 2.84 Å and 2 Ca at 3.03 Å [distorted icosahedron]", "Ni3": "7 Ni at 2.33 to 2.50 Å, 3 Sn (1 at 2.59 and 2 at 2.77 Å) and 2 Ca at 3.24 Å [icosahedron]", "Sn": "12 Ni at 2.59 to 2.87 Å, 1 Sn at 2.95 Å and 2 Ca at 3.19 Å"}, "lowest_mixture_of_other_formulas": [{"formula": "CaNi4Sn2", "space_group": "I4/mcm", "share_of_atoms": 0.583, "formation_energy_eV_per_atom": -0.316, "structure_is_from": "the Materials Project"}, {"formula": "Ni", "share_of_atoms": 0.417}], "energy_above_that_mixture_meV_per_atom": 53}, "structure": {"cell": {"a": 8.111, "c": 4.914}, "sites": [["Ca", "2a", 0, 0, 0], ["Ni", "2c", 0, 0.5, 0.5], ["Ni", "8j", 0.0673, 0.2074, 0.5], ["Ni", "8k", 0.1732, 0.6732, 0.2512], ["Sn", "4g", 0.3714, 0.8714, 0]], "relaxed_in": "r²SCAN", "before_relaxation": {"source": "a calculated one from the Alexandria database", "space_group": "P4/mbm", "cell": {"a": 8.22, "c": 4.907}, "sites": [["Ca", "2a", 0, 0, 0], ["Ni", "2c", 0, 0.5, 0.5], ["Ni", "8j", 0.0669, 0.2071, 0.5], ["Ni", "8k", 0.1731, 0.6731, 0.2472], ["Sn", "4g", 0.3709, 0.8709, 0]]}}, "notes_on_the_results": {"notes": ["The relaxed crystal is itself among the listed phases, one from Alexandria."]}, "run_times": {"relaxation_and_ground_state": ["The learned potential PET-OMat, first guess at the structure, which DFT may not use (24 atoms): 8 s on 4 vCPUs (Intel Xeon).", "r²SCAN single point, 18 runs: from 20 s (24 atoms, 90 k-points, spin-polarised, light settings) to 3.1 min (48 atoms, 45 k-points, spin-polarised, light settings) on 4 vCPUs, summing to 27 min.", "r²SCAN single point, 3 runs (spin-polarised): from 23 s (24 atoms, 90 k-points, light settings) to 2.6 min (48 atoms, 150 k-points) on 16 vCPUs (Intel Xeon), summing to 3.9 min.", "r²SCAN relaxation (24 atoms, 128 k-points, spin-polarised, 5 steps): 5 s on one H100 GPU.", "r²SCAN single point, 4 runs (24 atoms, 90 k-points, spin-polarised, light settings): 7.9 to 31 min each on 4 vCPUs, summing to 82 min.", "r²SCAN single point, 2 runs (24 atoms, 90 k-points, spin-polarised, light settings): 68 to 82 s each on one H100 GPU.", "r²SCAN single point (24 atoms, 90 k-points, spin-polarised, light settings): 7.6 min on 32 vCPUs (Intel Xeon).", "r²SCAN single point with band energies (48 atoms, 150 k-points, bands at 58 k-points, spin-polarised): 3.7 min on 16 vCPUs (Intel Xeon).", "r²SCAN single point with density of states (48 atoms, 32 k-points, 256-point k-mesh for the density of states, spin-polarised): 2.4 min on 16 vCPUs (Intel Xeon).", "r²SCAN+SOC single point with density of states (48 atoms, 32 k-points, 256-point k-mesh for the density of states): 13 min on 16 vCPUs (Intel Xeon).", "Together these used 18 vCPU-hours and 2.6 min of an H100."]}}